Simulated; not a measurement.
{"formula": "Sc4Co3Zn", "space_group": "P4/mmm", "property": "electric field gradients and quadrupole couplings", "method": {"name": "r²SCAN", "program": "dft", "known_error": "In our tests on 74 crystals, none a known magnet or with a U, 83 quadrupole couplings lay typically 10% from the measured ones, but small ones can be far off, and in four salts with nearly degenerate d orbitals Fe's Mössbauer splittings were mostly 1.6 to 3 times too large."}, "notes": ["The gradients are for atoms at rest. Vzz is the tensor's principal value of largest size. A coupling is the size of eQVzz/h, for the isotope's tabulated quadrupole moment Q (Stone, IAEA, INDC(NDS)-0833, 2021). A site's number counts its element's sites in the structure's order.", "The gradients are those of the magnetic state, whose order, uneven filling of the orbitals or slight distortion can give a site a gradient or an asymmetry that the structure's symmetry forbids. Where it makes a site's atoms differ, the largest is given. An NQR line leaves out the hyperfine field of that order, which would split it.", "The remaining notes are on the crystal's structure and ground state.", "r²SCAN puts the magnetic metals Cr, Fe and Co too low in energy beside many of their compounds, so one that has been made can seem unstable, most of all where that element is among its competing phases.", "r²SCAN can give a metal moments that are too large, or that the real one lacks, and can choose the wrong order."], "caution": "Some of these results are doubtful; see the notes after them.", "structure": {"cell": {"a": 4.511, "c": 6.461}, "sites": [["Sc", "4i", 0, 0.5, 0.2386], ["Co", "1a", 0, 0, 0], ["Co", "1b", 0, 0, 0.5], ["Co", "1c", 0.5, 0.5, 0], ["Zn", "1d", 0.5, 0.5, 0.5]], "relaxed_in": "r²SCAN", "starting_structure": "a calculated one from the Alexandria database"}, "values": {"sites": {"Sc": {"Vzz_1e21_V_per_m2": 0.36, "asymmetry": 0.67, "Vzz_axis": "at right angles to c", "isotope": "45Sc", "quadrupole_coupling_size_MHz": 1.92, "highest_NQR_line_MHz": 0.392}, "Co1": {"Vzz_1e21_V_per_m2": -0.37, "asymmetry": 0.0, "isotope": "59Co", "quadrupole_coupling_size_MHz": 3.79, "highest_NQR_line_MHz": 0.812}, "Co2": {"Vzz_1e21_V_per_m2": -2.06, "asymmetry": 0.0, "isotope": "59Co", "quadrupole_coupling_size_MHz": 21.0, "highest_NQR_line_MHz": 4.49}, "Co3": {"Vzz_1e21_V_per_m2": 1.37, "asymmetry": 0.0, "isotope": "59Co", "quadrupole_coupling_size_MHz": 13.9, "highest_NQR_line_MHz": 2.98}, "Zn": {"Vzz_1e21_V_per_m2": -0.05, "asymmetry": 0.0, "isotope": "67Zn", "quadrupole_coupling_size_MHz": 0.139, "highest_NQR_line_MHz": 0.042}}}, "ground_state": {"method": "r²SCAN", "program": "dft", "energy_above_hull_meV_per_atom": 24, "magnetic_order": "ferromagnetic"}, "notes_on_the_results": {"notes": ["At Sc, a coarser mesh of k-points changes the gradient by 7%.", "At Co1, Co2, Co3 and Zn, a coarser mesh of k-points may change the gradient by up to a quarter, or by 0.04 × 10²¹ V/m² where it is small.", "The remaining notes are on the crystal's structure and ground state.", "Another structure of this formula, one built by analogy with a form of Sc₄Co₃Cu, in space group P4/mmm too but with its atoms arranged differently, lies 23 meV per atom below the crystal."]}, "run_times": {"this_property": ["r²SCAN single point with electric field gradients, 2 runs (8 atoms, spin-polarised): 36 s (1,372 k-points) and 73 s (2,916 k-points) on 16 vCPUs (AMD EPYC)."]}}